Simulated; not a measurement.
{"formula": "CsLiLa2Te4", "space_group": "Cmcm", "property": "electric field gradients and quadrupole couplings", "method": {"name": "r²SCAN+rVV10", "program": "dft", "known_error": "In our tests on 74 crystals, 83 quadrupole couplings of various elements lay typically 10% from the measured ones, and within 25% four times in five, though small ones can be far off."}, "notes": ["The gradients are for atoms at rest. Vzz is the tensor's principal value of largest size. A coupling is the size of eQVzz/h, for the isotope's tabulated quadrupole moment Q (Stone, IAEA, INDC(NDS)-0833, 2021). A site's number counts its element's sites in the structure's order.", "Spin–orbit coupling is left out, which can move the gradients at and beside Te. In our tests it moved some heavy elements' by next to nothing, and Bi's in Bi₂Se₃ by over half.", "The remaining notes are on the crystal's structure and ground state.", "The gap in r²SCAN+rVV10 is typically 20 to 30% too narrow, by our tests.", "With spin–orbit coupling a gap in r²SCAN+rVV10 is usually too narrow, so it needn't be nearer the real one than the gap without."], "caution": "Some of these results are doubtful; see the notes after them.", "values": {"sites": {"Cs": {"Vzz_1e21_V_per_m2": -2.09, "asymmetry": 0.78, "isotope": "133Cs", "quadrupole_coupling_size_MHz": 0.174, "highest_NQR_line_MHz": 0.035}, "Li": {"Vzz_1e21_V_per_m2": -0.053, "asymmetry": 0.08, "isotope": "7Li", "quadrupole_coupling_size_MHz": 0.051, "highest_NQR_line_MHz": 0.026}, "La": {"Vzz_1e21_V_per_m2": -2.15, "asymmetry": 0.89, "Vzz_axis": "towards a neighbouring Te", "isotope": "139La", "quadrupole_coupling_size_MHz": 10.7, "highest_NQR_line_MHz": 2.1}, "Te1": {"Vzz_1e21_V_per_m2": 4.86, "asymmetry": 0.56}, "Te2": {"Vzz_1e21_V_per_m2": -1.7, "asymmetry": 0.73}, "Te3": {"Vzz_1e21_V_per_m2": 2.15, "asymmetry": 0.14}}}, "structure": {"cell": {"a": 4.695, "b": 15.762, "c": 16.165}, "sites": [["Cs", "4c", 0, 0.1086, 0.25], ["Li", "4c", 0, 0.8341, 0.25], ["La", "8f", 0, 0.3663, 0.0607], ["Te", "4a", 0, 0, 0], ["Te", "4c", 0, 0.4236, 0.25], ["Te", "8f", 0, 0.263, 0.6095]], "relaxed_in": "r²SCAN+rVV10", "starting_structure": "a guess, made by putting other elements into a known structure and scaling its cell"}, "ground_state": {"method": "r²SCAN+rVV10", "program": "dft", "energy_above_hull_meV_per_atom": 1, "magnetic_order": "none"}, "notes_on_the_results": {"notes": ["Where the asymmetry is near 1, Vzz's sign and axis say little."]}, "run_times": {"this_property": ["r²SCAN+rVV10 single point with electric field gradients (16 atoms, 80 k-points): 21 s on 16 vCPUs (Intel Xeon)."]}}